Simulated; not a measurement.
{"formula": "Rb3AuSn4", "space_group": "Pmmn", "property": "orbital make-up of the electronic states", "method": {"name": "r²SCAN, with Löwdin's projections of the states", "program": "our DFT code", "known_error": "In our tests on 61 crystals, our DFT code and VASP agreed within 0.05 eV on a centre and 1 point on a share nine times in ten, but another choice of orbitals often changes a share by 10 to 60% of itself, and typically moves a centre by 0.1 eV, or by 0.3 for an early metal's d and 0.7 for a metal's p."}, "notes": ["Our DFT code projects the states on free atoms' orbitals, made orthogonal by Löwdin's method, and our own script averages over energy, so counts and shares are approximate.", "A shell's centre is the mean energy of the middle 80% of its filled states, over all its element's atoms, and its marks are the means around their 10% and 90% points. Its count includes its share of the bonds, so a formally empty shell has one too.", "Energies are from the valence-band top, and states are counted down to −12 eV, or −17 for Rb 4p, Sn 5s and Sn 5p. A shell may have gaps between its marks, so its centre is a mean and needn't be a level. Weight in a distant band can pull a mark far out, and the centre too.", "The shares of the highest filled and the lowest empty state are means over any states that are degenerate with them. Those within 0.3 eV can differ, since a flatter band nearby can outweigh that state.", "The rest of the states lies in shells that aren't named, such as most elements' outer s, or in no orbital, as between the atoms. Most metals' empty p shells aren't projected on, so their neighbours' counts and shares take in part of that weight.", "These states are calculated without spin–orbit coupling, which would split Au 5d, Rb 4p and Sn 5p.", "The remaining notes are on the crystal's structure and ground state.", "In an intermetallic compound, boride, carbide or silicide of a transition metal, the gap in r²SCAN can be too wide as well as too narrow."], "values": {"filled_shells": {"Rb 4p": {"electrons_per_atom": 6.0, "centre_eV": -12.16, "lower_mark_eV": -12.4, "upper_mark_eV": -12.0}, "Au 5d": {"electrons_per_atom": 9.7, "centre_eV": -3.94, "lower_mark_eV": -4.9, "upper_mark_eV": -3.4}, "Sn 5s": {"electrons_per_atom": 1.6, "centre_eV": -6.2, "lower_mark_eV": -9.4, "upper_mark_eV": -2.1}, "Sn 5p": {"electrons_per_atom": 2.9, "centre_eV": -1.64, "lower_mark_eV": -6.1, "upper_mark_eV": -0.3}}, "shares_within_0.3_eV_of_the_valence_band_top_percent": {"Sn 5p": 83, "Au 5d": 6, "Sn 5s": 5, "the rest": 5}, "shares_within_0.3_eV_of_the_conduction_band_bottom_percent": {"Sn 5p": 70, "Sn 5s": 2, "Au 5d": 1, "the rest": 26}, "shares_of_the_highest_filled_state_percent": {"Sn 5p": 91, "Au 5d": 2, "Sn 5s": 1, "the rest": 6}, "shares_of_the_lowest_empty_state_percent": {"Sn 5p": 70, "Au 5d": 2, "Sn 5s": 1, "the rest": 27}}, "structure": {"origin_choice": 2, "cell": {"a": 7.263, "b": 13.219, "c": 6.625}, "sites": [["Rb", "2a", 0.25, 0.25, 0.0577], ["Rb", "4e", 0.25, 0.0075, 0.669], ["Au", "2b", 0.25, 0.75, 0.8137], ["Sn", "4e", 0.25, 0.6328, 0.1658], ["Sn", "4f", 0.5358, 0.25, 0.5394]], "relaxed_in": "r²SCAN", "starting_structure": "a calculated one from the Materials Project"}, "ground_state": {"method": "r²SCAN", "program": "our DFT code", "energy_above_hull_meV_per_atom": 0, "magnetic_order": "none"}, "notes_on_the_results": {"notes": ["The highest energy at which Rb 4p holds most of the states is −12.00 eV, and the next band begins 2.30 eV above that."]}, "run_times": {"this_property": ["Our DFT code, r²SCAN single point with density of states (16 atoms, 60 k-points, 360-point k-mesh for the density of states): 55 s on 16 vCPUs (AMD EPYC)."]}}